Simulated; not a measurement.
{"title": "Ligand's removal by a hydrogen atom, on α-cristobalite SiO₂(101) with 4.9 single silanols per nm²: first ZrCp(NMe₂)₃ binds at O–H and loses NMe₂ as HNMe₂; and in this step an H atom takes the grafted group's NMe₂, as HNMe₂", "sort": "ligand's removal by a hydrogen atom", "process": "Steps of this sort occur in a plasma's half-cycle of atomic layer deposition. These molecules and this surface are one of many combinations that were calculated for comparison, and need not be a working process.", "equation": "O–Zr(C₅H₅)(NMe₂)₂* + H → O–Zr(C₅H₅)(NMe₂)* + HNMe₂", "notation": "A star marks what is bound to the surface. The atoms before a grafted atom count the surface's hydrogens that its ligands have taken, and it may be bonded to more. Cp is cyclopentadienyl and NMe₂ is dimethylamido.", "surface": "α-cristobalite SiO₂(101) with 4.9 single silanols per nm², carrying the product of O–H* + ZrCp(NMe₂)₃ → O–Zr(C₅H₅)(NMe₂)₂* + HNMe₂. Its Zr atom is bonded to one O of the face's own", "molecules": ["ZrCp(NMe₂)₃, (cyclopentadienyl)tris(dimethylamido)zirconium", "H, hydrogen atom", "HNMe₂, dimethylamine"], "series": [{"series": "on α-cristobalite SiO₂(101) with 4.9 single silanols per nm²: first M(C₅H₅)(NMe₂)₃ binds at O–H and loses NMe₂ as HNMe₂; and in this step an H atom takes the grafted group's NMe₂, as HNMe₂", "what_changes": "the central atom M", "here": "Zr"}, {"series": "on α-cristobalite SiO₂(101) with 4.9 single silanols per nm²: first a precursor of Zr binds at O–H and loses NMe₂ as HNMe₂; and in this step an H atom takes the grafted group's NMe₂, as HNMe₂", "what_changes": "the rest of the precursor", "here": "ZrCp(NMe₂)₃"}], "method": {"slab": "The slab was cut from the bulk crystal, with two sheets of tetrahedra. Its lowest layers are held at the bulk's places, and their cut bonds are capped with H. Its top was annealed with the learned potential PET-MAD-S 1.6, and r²SCAN+rVV10 then chose among several forms. The cell has r²SCAN+rVV10's own lattice constants. For this record DFT relaxed all but the 40 held atoms of the slab's 140 (ZrSi₃₂C₉H₃₂N₂O₆₄), in a periodic cell of 12.86 by 12.86 Å at 99° (1.63 nm²) that is 27.5 Å high.", "dft": "Plane-wave PAW DFT in our DFT code, with a cutoff of 540 eV (around which the plane waves fade out), the Γ point alone, Gaussian smearing of 0.01 eV and a dipole correction. Each gas is one molecule in a box, at the same cutoff. Structures were converged on r²SCAN+rVV10's own forces, to 0.03 eV/Å unless a doubt says otherwise, by our optimiser, in which a learned potential only chooses the next point. Each energy is then a single point with a search for lower electronic states, magnetic ones included. The values in HSE06-D3(BJ), rev-vdW-DF2, RPBE and ωB97M-V are such single points on r²SCAN+rVV10's structures, and not those methods' own minima or saddles. RPBE has no dispersion term, so can put a state that dispersion binds, as it does a large adsorbed molecule, far too high.", "search": "Paths were searched with the potential PET-MAD (PET-MAD-S 1.6, learned from r²SCAN without spin), with D3(BJ) added. From 2 choices of reacting atoms it relaxed 160 poses with the bonds half made, tried to climb from 27 of them to saddles, and drove the bonds from 20 other starts, and found 14 paths, repeats included. One of the lowest paths was then tried in DFT. Each saddle has a negative curvature in DFT, and was followed down on both sides. A lower path, or another reaction altogether, may exist. Any barrier between the gas and the path's start wasn't searched for in DFT.", "zero_point_terms": "They are harmonic, from the vibrations of 14 atoms at and around the reacting bonds, with all the others held. Each is for r²SCAN+rVV10's own states, and needn't suit a method whose value is between others.", "warnings": "The optimiser's points go through the program's interface for dynamics, which can warn of a trajectory's energy whenever the search jumps to an unrelated structure. A real change of electronic state at a given structure shows against its single point, and is then listed as a doubt."}, "known_errors": ["This sort of step hasn't been checked against measurements. Where 17 of our saddles' energies from the gas were set against experiments, mostly for small molecules on silicon and metals, r²SCAN+rVV10 was off by 0.38 eV on average (70% of their mean size), and too low in 16. On the same structures the error was 0.30 eV (55%) in rev-vdW-DF2, 0.28 eV (51%) in RPBE.", "In 97 random steps of this kind, searched with one potential, a second search with twice the tries found a path more than 0.1 eV lower, or one with no barrier, in 16, where barriers averaged 0.9 eV. Three slower ones hadn't ended, and neither search can find a mechanism that wasn't among its routes.", "On our structures, mostly of non-metals, VASP's single points repeated 133 of r²SCAN+rVV10's barriers to 0.008 eV on average (1% of their mean size), and 159 reaction energies to 0.012 eV (1%). A finer k-mesh moved such values by under 0.01 eV on average (under 1%), and by 0.17 eV at most.", "Energies are electronic ones, extrapolated to no smearing, with no zero-point, thermal or entropy terms and no spin–orbit coupling. They hold for this slab and coverage, and the slab's size wasn't varied for this case."], "doubts": ["Some of these results are doubtful; see the notes after them."], "reacting_bonds": {"site_and_mechanism": "at the ligand's N", "bonds_to_form": ["H141–N133"], "bonds_free_to_break_or_stay": ["Zr112–N133"]}, "outcome": "One saddle was found on the path. The path's largest rise is from the path's end to the products apart.", "values": [{"quantity": "barrier", "definition": "The energy of the saddle less that of the path's start.", "eV": {"r²SCAN+rVV10": 0.15, "HSE06-D3(BJ)": 0.09, "rev-vdW-DF2": 0.12, "RPBE": 0.05, "ωB97M-V": 0.13}, "agreement": "The slab's 4 methods with dispersion span 0.06 eV, or 40% of r²SCAN+rVV10's value.", "zero_point_term_to_add_eV": {"r²SCAN+rVV10": -0.01}}, {"quantity": "saddle's energy from the gas", "definition": "The energy of the saddle less that of the reactants apart. It's negative where the saddle lies below the gas's level.", "eV": {"r²SCAN+rVV10": -0.45, "HSE06-D3(BJ)": -0.34, "rev-vdW-DF2": -0.53, "RPBE": -0.25, "ωB97M-V": -0.26}, "agreement": "The slab's 4 methods with dispersion agree on the sign, and span 0.27 eV, or 60% of r²SCAN+rVV10's value. RPBE, without dispersion, has the same sign as r²SCAN+rVV10.", "zero_point_term_to_add_eV": {"r²SCAN+rVV10": 0.13}}, {"quantity": "reverse barrier, with further reactions", "definition": "The energy of the saddle less that of the path's end. It isn't that of the equation as written, since other bonds have changed too (in the path's end, H109–N124 formed).", "eV": {"r²SCAN+rVV10": 1.48, "HSE06-D3(BJ)": 1.58, "rev-vdW-DF2": 1.36, "RPBE": 1.16, "ωB97M-V": 1.9}, "agreement": "The slab's 4 methods with dispersion span 0.54 eV, or 36% of r²SCAN+rVV10's value.", "zero_point_term_to_add_eV": {"r²SCAN+rVV10": -0.29}}, {"quantity": "largest rise, with further reactions", "definition": "Each method's own largest rise from one state to a later one, between the reactants and the products, among the states that it calculated. In r²SCAN+rVV10 it's from the path's end to the products apart. It isn't that of the equation as written, since other bonds have changed too (in the surface after the step, H109–N124 formed; in the path's end, H109–N124 formed).", "eV": {"r²SCAN+rVV10": 1.2, "HSE06-D3(BJ)": 1.12, "rev-vdW-DF2": 1.1, "RPBE": 0.2, "ωB97M-V": 1.25}, "agreement": "The slab's 4 methods with dispersion span 0.15 eV, or 12% of r²SCAN+rVV10's value.", "zero_point_term_to_add_eV": {"r²SCAN+rVV10": -0.1}}, {"quantity": "adsorption energy, with the surface already a radical", "definition": "The energy of the path's start less that of the reactants apart. In that state the surface already has unpaired spins, so the gas isn't merely adsorbed. Only places near the reacting sites were searched.", "eV": {"r²SCAN+rVV10": -0.6, "HSE06-D3(BJ)": -0.44, "rev-vdW-DF2": -0.65, "RPBE": -0.31, "ωB97M-V": -0.39}, "agreement": "The slab's 4 methods with dispersion agree on the sign, and span 0.26 eV, or 43% of r²SCAN+rVV10's value. RPBE, without dispersion, has the same sign as r²SCAN+rVV10.", "zero_point_term_to_add_eV": {"r²SCAN+rVV10": 0.14}}, {"quantity": "reaction energy, with further reactions", "definition": "The energy of the products apart less that of the reactants apart. It's negative where the step releases energy. The surface after was relaxed from this path's end, and may not be in its lowest form. It isn't that of the equation as written, since other bonds have changed too (in the surface after the step, H109–N124 formed).", "eV": {"r²SCAN+rVV10": -0.73, "HSE06-D3(BJ)": -0.8, "rev-vdW-DF2": -0.79, "RPBE": -1.21, "ωB97M-V": -0.91}, "agreement": "The slab's 4 methods with dispersion agree on the sign, and span 0.18 eV, or 25% of r²SCAN+rVV10's value. RPBE, without dispersion, has the same sign as r²SCAN+rVV10.", "zero_point_term_to_add_eV": {"r²SCAN+rVV10": 0.32}}, {"quantity": "reaction energy to the lowest product found", "definition": "The same equation's energy, to the lowest product of a separate search over sites and conformers, which a learned potential proposed and DFT relaxed. No path to that product was calculated. This case's series take this value. Its route or site, before it relaxed: at the ligand's N. In it Zr112 is bonded to O98, N124, C115, O105, C116, C114, C117 and C113.", "eV": {"r²SCAN+rVV10": -0.61, "HSE06-D3(BJ)": -0.67, "rev-vdW-DF2": -0.64, "RPBE": -1.09, "ωB97M-V": -0.72}, "agreement": "The slab's 4 methods with dispersion agree on the sign, and span 0.11 eV, or 18% of r²SCAN+rVV10's value. RPBE, without dispersion, has the same sign as r²SCAN+rVV10."}, {"quantity": "reaction energy before anything leaves, with further reactions", "definition": "The energy of the path's end less that of the reactants apart. It isn't that of the equation as written, since other bonds have changed too (in the path's end, H109–N124 formed).", "eV": {"r²SCAN+rVV10": -1.94, "HSE06-D3(BJ)": -1.92, "rev-vdW-DF2": -1.89, "RPBE": -1.41, "ωB97M-V": -2.16}, "agreement": "The slab's 4 methods with dispersion agree on the sign, and span 0.27 eV, or 14% of r²SCAN+rVV10's value. RPBE, without dispersion, has the same sign as r²SCAN+rVV10.", "zero_point_term_to_add_eV": {"r²SCAN+rVV10": 0.42}}, {"quantity": "desorption energy of what leaves, with further reactions", "definition": "The energy of the products apart less that of the path's end. It includes the surface's relaxation afterwards, and no barrier to it was searched for. It isn't that of the equation as written, since other bonds have changed too (in the surface after the step, H109–N124 formed; in the path's end, H109–N124 formed).", "eV": {"r²SCAN+rVV10": 1.2, "HSE06-D3(BJ)": 1.12, "rev-vdW-DF2": 1.1, "RPBE": 0.2, "ωB97M-V": 1.25}, "agreement": "The slab's 4 methods with dispersion agree on the sign, and span 0.15 eV, or 12% of r²SCAN+rVV10's value. RPBE, without dispersion, has the same sign as r²SCAN+rVV10.", "zero_point_term_to_add_eV": {"r²SCAN+rVV10": -0.1}}], "rate_constants": {"about": "log₁₀ of rates in s⁻¹ over one saddle at one site, by harmonic transition-state theory. Each takes its method's energies, and r²SCAN+rVV10's quantum vibrations of the atoms that the zero-point terms cover, with those under 50 cm⁻¹ raised to that. The spread is that of the methods with dispersion. It isn't the whole error, since tunnelling, other paths, anharmonic motion and the other atoms' entropy are left out. None is given where a barrier is too low for the theory, or from a molecule that the method binds by under 3kT. They haven't been checked against measurements, and aren't rates of growth or etching.", "tables": [{"of": "From the path's start over the saddle. The molecule can desorb instead, so this doesn't rank gases by how readily they react. Another stretch of the step rises by more than this barrier, so the whole step can be slower.", "rates": [{"celsius": 100, "log10_per_second": {"r²SCAN+rVV10": 11.0, "HSE06-D3(BJ)": 11.7, "rev-vdW-DF2": 11.3, "RPBE": null, "ωB97M-V": 11.2}, "spread_in_decades": 0.7}, {"celsius": 200, "log10_per_second": {"r²SCAN+rVV10": 11.4, "HSE06-D3(BJ)": 12.0, "rev-vdW-DF2": 11.7, "RPBE": null, "ωB97M-V": 11.6}, "spread_in_decades": 0.6}, {"celsius": 300, "log10_per_second": {"r²SCAN+rVV10": 11.7, "HSE06-D3(BJ)": null, "rev-vdW-DF2": 12.0, "RPBE": null, "ωB97M-V": 11.8}}, {"celsius": 400, "log10_per_second": {"r²SCAN+rVV10": 11.9, "HSE06-D3(BJ)": null, "rev-vdW-DF2": 12.1, "RPBE": null, "ωB97M-V": 12.0}}]}]}, "notes": ["In the potential, 14 of the 14 paths that were found reached the product with no saddle."], "states": {"about": "All of these are r²SCAN+rVV10's, unless a key names another method. An atom's number is its place in the cell, and a bonded neighbour is any atom within about 1.3 times the sum of the covalent radii, which at a saddle can be a mere contact. Energies count from the surface before the step, with any arriving gas far away. An imaginary wavenumber is from DFT's curvature along a direction that the optimiser's model gave, so its size is a lower limit. Stiff vibrations are the harmonic ones above 1300 cm⁻¹, of the atoms around the reacting bonds alone. Atoms' moments are Hirshfeld's. A slab's gap and edges are those of the whole thin slab at its k-points, surface states and underside included, so they aren't the material's own. Where a molecule has no bound empty level, its LUMO is a state of its box. The dipole is the whole cell's, and is positive where its positive end is on top.", "in_order": [{"state": "the surface before the step", "is": "a minimum", "lengths_Å": {"Zr112–N133": 2.02}, "bonded_neighbours_Å": {"Zr112": "O98 2.00, N133 2.02, N124 2.13, C114 2.51, C113 2.51, C115 2.53, C117 2.54, C116 2.55, C132 2.77", "N133": "C134 1.44, C132 1.45, Zr112 2.02"}, "bader_charges_e": {"Zr112": 2.36, "N133": -1.24}, "gap_eV": {"r²SCAN+rVV10": 4.06, "HSE06-D3(BJ)": 4.98}, "band_edges_from_the_vacuum_eV": {"r²SCAN+rVV10": {"highest_filled": -5.36, "lowest_empty": -1.3}, "HSE06-D3(BJ)": {"highest_filled": -5.95, "lowest_empty": -0.97}}, "dipole_e_Å": 0.51}, {"state": "the arriving gas", "is": "an atom of H", "bonded_neighbours_Å": {"H141": "none"}, "bader_charges_e": {"H141": 0.0}, "moments_muB": {"molecule": 1.0, "H141": 1.0}}, {"state": "the path's start", "is": "a minimum", "energy_eV": -0.6, "lengths_Å": {"H141–N133": 1.94, "Zr112–N133": 2.17}, "bonded_neighbours_Å": {"Zr112": "H141 1.95, O98 2.03, N124 2.14, N133 2.17, C114 2.50, C113 2.50, C117 2.53, C115 2.54, C116 2.55", "N133": "C134 1.44, C132 1.45, Zr112 2.17", "H141": "Zr112 1.95"}, "bader_charges_e": {"Zr112": 2.34, "N133": -1.04, "H141": -0.32}, "moments_muB": {"cell": 1.0, "N133": 0.48, "H141": 0.22}, "gap_eV": {"r²SCAN+rVV10": 1.88, "HSE06-D3(BJ)": 2.74}, "dipole_e_Å": 0.42, "other_bonds_since_the_reactants": "Zr112–H141 formed"}, {"state": "the saddle", "is": "a saddle", "energy_eV": -0.45, "lengths_Å": {"H141–N133": 1.44, "Zr112–N133": 2.2}, "angles_deg": {"Zr112–N133–H141": 61}, "imaginary_wavenumber_per_cm": 1028, "bonded_neighbours_Å": {"Zr112": "H141 1.96, O98 2.02, N124 2.14, N133 2.20, C114 2.47, C113 2.49, C115 2.52, C117 2.55, C116 2.56", "N133": "C134 1.45, C132 1.46, Zr112 2.20", "H141": "Zr112 1.96"}, "bader_charges_e": {"Zr112": 2.27, "N133": -1.07, "H141": -0.12}, "moments_muB": {"cell": 1.0, "N133": 0.33, "Zr112": 0.28, "H141": 0.17}, "gap_eV": {"r²SCAN+rVV10": 1.52, "HSE06-D3(BJ)": 2.24}, "dipole_e_Å": 0.49}, {"state": "the path's end", "is": "a minimum", "energy_eV": -1.94, "lengths_Å": {"H141–N133": 1.02, "Zr112–N133": 2.44}, "bonded_neighbours_Å": {"Zr112": "O98 2.00, O105 2.54, N124 2.32, N133 2.44, C115 2.42, C114 2.43, C116 2.55, C113 2.57, C117 2.64", "N133": "H141 1.02, C134 1.48, C132 1.48, Zr112 2.44", "H141": "N133 1.02"}, "bader_charges_e": {"Zr112": 2.08, "N133": -1.08, "H141": 0.35}, "moments_muB": {"cell": 1.0, "Zr112": 0.7}, "gap_eV": {"r²SCAN+rVV10": 1.57, "HSE06-D3(BJ)": 2.42}, "dipole_e_Å": 0.87, "other_bonds_since_the_reactants": "O105–Zr112 and H109–N124 formed, and O106–H109 parted"}, {"state": "the surface after the step", "is": "a minimum", "stiff_vibrations_per_cm": [1367, 1528, 2434], "bonded_neighbours_Å": {"Zr112": "O98 1.97, O105 2.35, N124 2.32, C115 2.37, C116 2.45, C114 2.45, C113 2.58, C117 2.58"}, "bader_charges_e": {"Zr112": 2.07}, "moments_muB": {"cell": 1.0, "Zr112": 0.71}, "gap_eV": {"r²SCAN+rVV10": 1.65, "HSE06-D3(BJ)": 2.45}, "band_edges_from_the_vacuum_eV": {"r²SCAN+rVV10": {"highest_filled": -3.5, "lowest_empty": -1.85}, "HSE06-D3(BJ)": {"highest_filled": -3.94, "lowest_empty": -1.49}}, "dipole_e_Å": 0.53, "other_bonds_since_the_reactants": "O105–Zr112 and H109–N124 formed, and O106–H109 parted"}, {"state": "the leaving gas", "is": "a molecule of C₂H₇N", "lengths_Å": {"H141–N133": 1.01}, "bonded_neighbours_Å": {"N133": "H141 1.01, C134 1.45, C132 1.45", "H141": "N133 1.01"}, "bader_charges_e": {"N133": -1.03, "H141": 0.34}, "homo_lumo_gap_eV": {"r²SCAN+rVV10": 5.14, "HSE06-D3(BJ)": 5.59}}]}, "structures": {"about": "Positions in Å of the reacting groups and the atoms that hold them, with the vacuum along +z. The slab is periodic in its plane, so two bonded atoms may be printed a cell apart. The minima and saddles are r²SCAN+rVV10's.", "the path's start": "Zr112 1.22 11.35 15.94; C132 -1.64 11.89 15.49; N133 -0.87 10.79 16.04; C134 -1.69 9.79 16.67; H135 -2.32 11.52 14.72; H136 -0.98 12.63 15.03; H137 -2.23 12.39 16.26; H138 -1.09 9.00 17.10; H139 -2.32 10.24 17.45; H140 -2.37 9.36 15.92; H141 0.02 11.86 17.39", "the saddle": "Zr112 1.36 11.38 15.93; C132 -1.57 11.86 15.51; N133 -0.76 10.85 16.17; C134 -1.57 9.86 16.86; H135 -2.21 11.39 14.76; H136 -0.93 12.58 14.99; H137 -2.20 12.42 16.21; H138 -0.94 9.14 17.38; H139 -2.25 10.33 17.58; H140 -2.18 9.33 16.12; H141 -0.13 11.67 17.17", "the path's end": "Zr112 2.55 11.48 15.61; C132 -0.66 12.29 15.63; N133 0.20 11.25 16.23; C134 -0.35 9.92 15.89; H135 -0.59 12.22 14.55; H136 -0.33 13.28 15.91; H137 -1.71 12.15 15.92; H138 0.22 9.14 16.38; H139 -1.40 9.84 16.19; H140 -0.30 9.78 14.81; H141 0.15 11.35 17.24"}, "notes_on_the_results": {"doubts": ["In the path's start the surface's own atoms have moments of 0.7 μB in all, where they had almost none. So an electron has already passed, or a bond has opened, and any value that counts from that state isn't from the unreacted gas.", "By the path's end, H109–N124 formed, and O106–H109 parted too. The equation doesn't show that, and the energies include it."]}, "run_times": ["search for the lowest product with the learned potential PET-MAD and D3(BJ), 2 runs (141 to 150 atoms): 512 to 749 s each on 16 vCPUs (AMD EPYC, Intel Xeon).", "first guesses at the step's saddles with the learned potential PET-MAD and D3(BJ) (150 atoms): 724 s on 16 vCPUs (AMD EPYC).", "relaxations with a learned potential, and not DFT (140 atoms): 44 s on one shared H100.", "checks of the proposed structures with the learned potential PET-MAD and D3(BJ) (150 atoms): 107 s on 8 vCPUs (AMD EPYC).", "r²SCAN+rVV10 relaxation in our DFT code, with the learned potential PET-MAD choosing the steps, 10 runs (112 to 140 atoms): 32 to 1,310 s each on 16 vCPUs (AMD EPYC, AMD EPYC 9755, Intel Xeon).", "r²SCAN+rVV10 single point in our DFT code, with a search for lower electronic states, 13 runs (112 to 141 atoms): 43 to 342 s each on 16 vCPUs (AMD EPYC, Intel Xeon).", "r²SCAN+rVV10 relaxation of a molecule in our DFT code, with the learned potential PET-MAD choosing the steps (38 atoms): 38 s on 16 vCPUs (AMD EPYC).", "r²SCAN+rVV10 single point of a molecule in our DFT code, with a search for lower electronic states (38 atoms): 39 s on 16 vCPUs (AMD EPYC).", "search for the step's paths with the learned potential PET-MAD and D3(BJ) (141 atoms): 1,927 s on 16 vCPUs (AMD EPYC).", "r²SCAN+rVV10 relaxation of a molecule in our DFT code, with the learned potential PET-MAD choosing the steps, 3 runs (1 to 10 atoms): 27 to 42 s each on 8 vCPUs (AMD EPYC, Intel Xeon).", "r²SCAN+rVV10 single point of a molecule in our DFT code, with a search for lower electronic states, 3 runs (1 to 10 atoms): 27 to 47 s each on 8 vCPUs (AMD EPYC, Intel Xeon).", "r²SCAN+rVV10 search for saddles and their ends in our DFT code, with the learned potential PET-MAD choosing the steps (141 atoms): 1,870 s on 16 vCPUs (AMD EPYC).", "rev-vdW-DF2 single point in our DFT code, with a search for lower electronic states, 2 runs (131 to 140 atoms): 88 to 99 s each on 16 vCPUs (AMD EPYC, Intel Xeon 6975P-C).", "RPBE single point in our DFT code, with a search for lower electronic states, 2 runs (131 to 140 atoms): 44 to 66 s each on 16 vCPUs (AMD EPYC, Intel Xeon).", "HSE06-D3(BJ) single point in our DFT code, with a search for lower electronic states, 2 runs (131 to 140 atoms): 243 to 366 s each on 16 vCPUs (AMD EPYC).", "ωB97M-V single point in our DFT code, with a search for lower electronic states, 2 runs (131 to 140 atoms): 2,057 to 3,075 s each on 16 vCPUs (Intel Xeon).", "rev-vdW-DF2 single point of a molecule in our DFT code, with a search for lower electronic states, 2 runs (1 to 10 atoms): 17 to 19 s each on 8 vCPUs (AMD EPYC, Intel Xeon).", "RPBE single point of a molecule in our DFT code, with a search for lower electronic states, 2 runs (1 to 10 atoms): 10 to 11 s each on 8 vCPUs (AMD EPYC, Intel Xeon).", "HSE06-D3(BJ) single point of a molecule in our DFT code, with a search for lower electronic states, 2 runs (1 to 10 atoms): 9 to 21 s each on 8 vCPUs (AMD EPYC, Intel Xeon).", "ωB97M-V single point of a molecule in our DFT code, with a search for lower electronic states, 2 runs (1 to 10 atoms): 31 to 66 s each on 8 vCPUs (AMD EPYC, Intel Xeon).", "rev-vdW-DF2 single points on 4 structures in our DFT code, with a search for lower electronic states (141 atoms): 337 s on 16 vCPUs (AMD EPYC).", "RPBE single points on 4 structures in our DFT code, with a search for lower electronic states (141 atoms): 245 s on 16 vCPUs (AMD EPYC).", "HSE06-D3(BJ) single points on 4 structures in our DFT code, with a search for lower electronic states (141 atoms): 1,314 s on 16 vCPUs (Intel Xeon).", "a run of our DFT code that needed more memory (131 atoms): 1,486 s on 16 vCPUs (Intel Xeon).", "ωB97M-V single points on 4 structures in our DFT code, with a search for lower electronic states (141 atoms): 3,744 s on 32 vCPUs (AMD EPYC 9755).", "r²SCAN+rVV10 force constants by finite differences in our DFT code, 5 runs (131 to 141 atoms): 463 to 3,991 s each on 16 vCPUs (AMD EPYC, Intel Xeon).", "r²SCAN+rVV10 force constants by finite differences in our DFT code, 2 runs (1 to 10 atoms): 34 to 439 s each on 8 vCPUs (AMD EPYC, Intel Xeon)."]}